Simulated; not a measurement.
{"formula": "SrTiGeO5", "space_group": "P2_1/c", "property": "elastic stiffness", "method": {"name": "r²SCAN, from the stresses under strains of about 1% with the atoms relaxed, at 0 K", "program": "dft", "known_error": "In our tests of r²SCAN on semiconductors and insulators without moments, the bulk modulus was typically 6% from the measured one (167 crystals), and the shear modulus 4%, mostly too high (57)."}, "notes": ["The constants are the independent ones, in Voigt's notation, with x along a and y in the plane of a and b.", "The first three moduli are a polycrystal's, as Hill's means of Reuss's and Voigt's bounds, and they give the sound speeds and the Debye temperature. The hydrostatic bulk modulus is a single crystal's, in the limit of zero pressure. The minimum conductivity is Cahill's estimate of what vibrations alone would carry in the same solid fully disordered, at high temperature, and isn't the crystal's.", "An elastically stable crystal can still have unstable vibrations.", "The remaining notes are on the crystal's structure and ground state.", "In a wide-gap oxide of Ti, V, Nb, Ta, Mo or W, the gap in r²SCAN is typically 0 to 15% below the measured edge of absorption, by our tests."], "caution": "Some of these results are doubtful; see the notes after them.", "structure": {"cell": {"a": 6.801, "b": 9.08, "c": 7.228, "beta": 113.48}, "sites": [["Sr", "4e", 0.2529, 0.0792, 0.2453], ["Ti", "4e", 0.2491, 0.7476, 0.988], ["Ge", "4e", 0.2489, 0.0635, 0.7482], ["O", "4e", 0.0546, 0.1842, 0.5843], ["O", "4e", 0.1499, 0.5457, 0.393], ["O", "4e", 0.2516, 0.6911, 0.7504], ["O", "4e", 0.3461, 0.5439, 0.1008], ["O", "4e", 0.4438, 0.1819, 0.9162]], "relaxed_in": "r²SCAN", "starting_structure": "a calculated one from the Materials Project"}, "values": {"bulk_modulus_GPa": 115, "shear_modulus_GPa": 47.7, "young_modulus_GPa": 126, "poisson_ratio": 0.32, "elastically_stable": true, "elastic_constants_GPa": {"C11": 198, "C12": 69.9, "C13": 63.4, "C22": 272, "C23": 76.5, "C33": 201, "C44": 25.0, "C55": 75.5, "C66": 57.5, "C15": 52.3, "C25": 11.8, "C35": 3.3, "C46": 25.6}, "density_g_per_cm3": 4.67, "hydrostatic_bulk_modulus_GPa": 109, "bulk_modulus_bounds_GPa": [109, 121], "shear_modulus_bounds_GPa": [33.1, 62.3], "universal_anisotropy_index": 4.5, "bulk_over_shear_modulus": 2.41, "young_moduli_along_x_y_z_GPa": [136, 230, 166], "linear_compressibilities_along_x_y_z_per_TPa": [4.37, 1.88, 2.95], "longitudinal_sound_speed_km_per_s": 6.18, "transverse_sound_speed_km_per_s": 3.19, "mean_sound_speed_km_per_s": 3.58, "debye_temperature_K": 455, "minimum_lattice_thermal_conductivity_W_per_m_K": 1.3}, "ground_state": {"method": "r²SCAN", "program": "dft", "energy_above_hull_meV_per_atom": 0, "magnetic_order": "none"}, "notes_on_the_results": {"notes": ["The crystal is so anisotropic that its polycrystal's shear modulus, and what follows from that, is only a rough guide."]}, "run_times": {"this_property": ["r²SCAN relaxation in a fixed cell for the elastic constants, 9 runs (32 atoms, 48 k-points): from 18 s (1 step) to 69 s (6 steps) on 16 vCPUs, summing to 6.8 min."]}}